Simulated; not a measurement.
{"film": "amorphous In–Ga–Zn oxide (In:Ga:Zn = 4:1:1)", "defect": "none", "method": "Plane-wave PAW DFT in VASP 6.6.1, with the potentials In_d, Ga_d_GW, Zn, O and H, at 450 eV, in a periodic amorphous cell of about 72 metal atoms, made self-consistent at the one k-point (¼, ¼, ¼). Each run begins with a rough one in PBEsol, which in a charged cell gives a BRMIX warning, as it starts from neutral atoms. Every run is a single point at a structure that r²SCAN relaxed in our DFT code, in a cell that a learned potential had quenched. The O K edge is the absorption of X-rays by one O's 1s electron, in the dipole approximation, as the mean of three polarisations. The cell is made self-consistent, without spin, with a whole 1s electron or half of one taken from that O and from the cell, in the meta-GGA r²SCAN or LAK. With that density held, the empty levels are found at four special k-points. A line's energy is its level, plus the cost in total energy of the whole hole in the same functional, plus one constant for each method, which puts crystalline ZnO's highest peak at 537.6 eV, the median of seven published spectra, which span 1.1 eV. Lines are Gaussians, 1 eV wide at half height, and there are no vibrations or excitations of a second electron. Everything is for 528 to 548 eV. The edge is where the cross-section first reaches 0.25 Mb, the mean energy is weighted by it, and a peak is a maximum that stands out by 3% of the highest. An initial-state shift is the depth of r²SCAN's 1s level with no hole, less the mean in the perfect cell. The O were drawn at random. In, Ga and Zn count as bonded to O within 2.65, 2.35 and 2.5 Å, and to H within 2.45, 2.2 and 2.25, and H to O within 1.3.", "film's_making": "The film is modelled by 7 cubic, periodic and stoichiometric cells of 174 atoms, with no surface and no hydrogen of their own. A learned potential cooled each from a melt, at 10 K/ps from 1,900 to 700 K, at no pressure. 1 more of this film's cells was dropped for beginning to crystallise. r²SCAN relaxed the cells to zero pressure, though a cube keeps a shear stress of about 1 GPa, and aged them: it put a vacancy (neutral, and +2) or a proton at each O, or a hydride beside each metal atom, relaxed, undid that and relaxed again, and kept any form that was over 0.04 eV lower with no O–O or metal–metal bond. A wider search can still find lower ones. A sputtered or ALD film isn't made so, and its structure may differ.", "known_errors": "At three sites in r²SCAN with a whole hole, a 3×3×3 mesh in place of the four k-points changed the cross-section by 1% on average, and moved the edge and peaks by at most 0.1 eV, though a faint peak can come or go. No larger cell was tried, and no second code has repeated a spectrum.", "lab_check": "Six measured peaks of crystalline β-Ga₂O₃, In₂O₃ and Mg(OH)₂ were compared with our nearest ones. On the scale that we had fixed beforehand, from the highest peaks of ZnO and MgO, r²SCAN's with a whole hole were 1.0 eV off on average, or 30% of the peaks' spacing, which misses our bar of 15%. That matched different peaks of MgO, so after seeing the spectra we set the scale here on ZnO alone. On it the miss is 0.5 eV (15%) with a whole hole in either functional, which is no fresh test. Half a hole does as well on the oxides, but gives no separate first peak in the hydroxide. The heights weren't checked, and we found no measured spectrum of a film like these or of a defect.", "series": "O K edges: perfect cells of amorphous In–Ga–Zn oxide (In:Ga:Zn = 4:1:1)", "cell": {"name": "cell 4", "atoms": "In48 Ga12 Zn12 O102", "side_Å": 13.05, "film's_density_g/cm³": 6.37}, "atoms": [{"O": "atom 162", "neighbours_(and_how_many_O_each_metal_has)": "Ga at 1.97 Å (5 O), Zn at 2.12 Å (5 O), In at 2.19 Å (5 O), In at 2.23 Å (6 O)", "initial-state_shift_in_r²SCAN_eV": 0.17, "cross-section_in_Mb_at_every_0.5_eV_from_528_eV": {"r²SCAN, whole hole": "0.00 0.00 0.00 0.00 0.00 0.02 0.07 0.21 0.43 0.64 0.71 0.65 0.72 0.81 0.78 0.82 0.89 0.79 0.67 0.68 0.72 0.84 0.87 0.78 0.73 0.63 0.53 0.48 0.42 0.38 0.36 0.35 0.38 0.39 0.39 0.35 0.29 0.25 0.26 0.27 0.27"}, "peaks_in_eV_(and_Mb)": {"r²SCAN, whole hole": "532.9 (0.71), 534.5 (0.81), 536.0 (0.89), 538.8 (0.88), 544.7 (0.39)", "r²SCAN, half a hole": "532.7 (0.69), 535.6 (0.97), 538.6 (1.03), 544.4 (0.50)", "LAK, whole hole": "532.9 (0.68), 535.8 (0.86), 538.8 (0.85), 544.6 (0.39)"}, "edge_eV": {"r²SCAN, whole hole": 531.61, "r²SCAN, half a hole": 531.43, "LAK, whole hole": 531.54}, "mean_energy_eV": {"r²SCAN, whole hole": 538.43, "r²SCAN, half a hole": 538.68, "LAK, whole hole": 538.4}}, {"O": "atom 165", "neighbours_(and_how_many_O_each_metal_has)": "Ga at 1.92 Å (4 O), Ga at 1.96 Å (5 O), Zn at 1.99 Å (4 O), In at 2.27 Å (6 O)", "initial-state_shift_in_r²SCAN_eV": 0.46, "cross-section_in_Mb_at_every_0.5_eV_from_528_eV": {"r²SCAN, whole hole": "0.00 0.00 0.00 0.00 0.00 0.00 0.01 0.04 0.09 0.19 0.31 0.44 0.68 0.98 1.08 1.04 1.05 0.99 1.05 1.20 1.15 0.98 0.78 0.61 0.57 0.59 0.53 0.44 0.40 0.36 0.34 0.32 0.30 0.28 0.28 0.31 0.31 0.28 0.28 0.28 0.26"}, "peaks_in_eV_(and_Mb)": {"r²SCAN, whole hole": "534.9 (1.08), 537.6 (1.21)", "r²SCAN, half a hole": "537.7 (1.56)", "LAK, whole hole": "534.9 (1.05), 537.6 (1.16)"}, "edge_eV": {"r²SCAN, whole hole": 532.74, "r²SCAN, half a hole": 532.81, "LAK, whole hole": 532.73}, "mean_energy_eV": {"r²SCAN, whole hole": 538.6, "r²SCAN, half a hole": 539.0, "LAK, whole hole": 538.59}}, {"O": "atom 119", "neighbours_(and_how_many_O_each_metal_has)": "Zn at 1.94 Å (5 O), In at 2.10 Å (6 O), In at 2.19 Å (6 O), In at 2.27 Å (6 O)", "initial-state_shift_in_r²SCAN_eV": -0.4, "cross-section_in_Mb_at_every_0.5_eV_from_528_eV": {"r²SCAN, whole hole": "0.00 0.00 0.00 0.00 0.01 0.03 0.07 0.15 0.26 0.44 0.65 0.81 0.85 0.78 0.75 0.73 0.68 0.67 0.73 0.82 0.92 0.98 0.94 0.89 0.79 0.62 0.48 0.39 0.35 0.35 0.34 0.31 0.28 0.26 0.27 0.28 0.30 0.29 0.27 0.28 0.29"}, "peaks_in_eV_(and_Mb)": {"r²SCAN, whole hole": "533.9 (0.85), 538.5 (0.98)", "r²SCAN, half a hole": "534.6 (0.83), 539.3 (1.22)", "LAK, whole hole": "533.8 (0.81), 538.5 (0.95)"}, "edge_eV": {"r²SCAN, whole hole": 531.95, "r²SCAN, half a hole": 531.79, "LAK, whole hole": 531.97}, "mean_energy_eV": {"r²SCAN, whole hole": 538.42, "r²SCAN, half a hole": 538.67, "LAK, whole hole": 538.43}}, {"O": "atom 90", "neighbours_(and_how_many_O_each_metal_has)": "Ga at 1.80 Å (4 O), In at 2.13 Å (6 O), In at 2.14 Å (6 O)", "initial-state_shift_in_r²SCAN_eV": -0.04, "cross-section_in_Mb_at_every_0.5_eV_from_528_eV": {"r²SCAN, whole hole": "0.00 0.00 0.00 0.00 0.00 0.02 0.06 0.13 0.23 0.41 0.69 1.03 1.22 0.97 0.64 0.53 0.61 0.74 0.90 0.95 0.91 0.79 0.63 0.57 0.57 0.52 0.45 0.43 0.40 0.39 0.37 0.34 0.33 0.31 0.27 0.24 0.23 0.25 0.26 0.27 0.28"}, "peaks_in_eV_(and_Mb)": {"r²SCAN, whole hole": "533.9 (1.22), 537.5 (0.95)", "r²SCAN, half a hole": "534.1 (1.18), 537.7 (1.13)", "LAK, whole hole": "533.9 (1.17), 537.7 (0.91)"}, "edge_eV": {"r²SCAN, whole hole": 532.07, "r²SCAN, half a hole": 532.11, "LAK, whole hole": 532.03}, "mean_energy_eV": {"r²SCAN, whole hole": 538.22, "r²SCAN, half a hole": 538.56, "LAK, whole hole": 538.19}}, {"O": "atom 116", "neighbours_(and_how_many_O_each_metal_has)": "Zn at 1.97 Å (4 O), Zn at 2.08 Å (5 O), In at 2.12 Å (5 O), In at 2.21 Å (6 O)", "initial-state_shift_in_r²SCAN_eV": -0.17, "cross-section_in_Mb_at_every_0.5_eV_from_528_eV": {"r²SCAN, whole hole": "0.00 0.00 0.00 0.00 0.01 0.02 0.06 0.14 0.27 0.42 0.64 0.92 1.02 0.94 0.80 0.61 0.54 0.63 0.81 0.95 1.04 1.00 0.90 0.83 0.72 0.60 0.49 0.41 0.36 0.32 0.29 0.26 0.26 0.25 0.21 0.19 0.20 0.23 0.26 0.27 0.29"}, "peaks_in_eV_(and_Mb)": {"r²SCAN, whole hole": "533.9 (1.02), 538.1 (1.04)", "r²SCAN, half a hole": "534.4 (1.04), 538.8 (1.24)", "LAK, whole hole": "533.8 (1.00), 538.1 (1.00)"}, "edge_eV": {"r²SCAN, whole hole": 531.93, "r²SCAN, half a hole": 531.84, "LAK, whole hole": 531.91}, "mean_energy_eV": {"r²SCAN, whole hole": 538.16, "r²SCAN, half a hole": 538.44, "LAK, whole hole": 538.13}}, {"O": "atom 149", "neighbours_(and_how_many_O_each_metal_has)": "Zn at 1.92 Å (4 O), In at 2.16 Å (6 O), In at 2.17 Å (6 O), In at 2.24 Å (5 O)", "initial-state_shift_in_r²SCAN_eV": 0.03, "cross-section_in_Mb_at_every_0.5_eV_from_528_eV": {"r²SCAN, whole hole": "0.00 0.00 0.00 0.00 0.00 0.01 0.03 0.09 0.20 0.43 0.79 1.00 0.95 0.80 0.70 0.66 0.79 0.90 0.88 0.86 0.88 0.88 0.77 0.65 0.61 0.55 0.51 0.47 0.41 0.38 0.33 0.27 0.24 0.23 0.21 0.19 0.19 0.21 0.24 0.27 0.30"}, "peaks_in_eV_(and_Mb)": {"r²SCAN, whole hole": "533.6 (1.01), 536.5 (0.90), 538.2 (0.89)", "r²SCAN, half a hole": "533.6 (0.92), 538.2 (1.09)", "LAK, whole hole": "533.6 (0.99), 536.5 (0.86), 538.2 (0.87)"}, "edge_eV": {"r²SCAN, whole hole": 532.15, "r²SCAN, half a hole": 532.01, "LAK, whole hole": 532.13}, "mean_energy_eV": {"r²SCAN, whole hole": 538.14, "r²SCAN, half a hole": 538.4, "LAK, whole hole": 538.13}}, {"O": "atom 172", "neighbours_(and_how_many_O_each_metal_has)": "In at 2.09 Å (4 O), Zn at 2.22 Å (5 O), In at 2.22 Å (5 O), In at 2.28 Å (6 O)", "initial-state_shift_in_r²SCAN_eV": 0.6, "cross-section_in_Mb_at_every_0.5_eV_from_528_eV": {"r²SCAN, whole hole": "0.00 0.00 0.00 0.00 0.00 0.03 0.10 0.20 0.37 0.62 0.97 1.17 1.19 1.02 0.88 0.88 0.87 0.75 0.67 0.62 0.56 0.53 0.53 0.54 0.53 0.47 0.35 0.25 0.20 0.20 0.22 0.25 0.28 0.31 0.31 0.33 0.32 0.29 0.27 0.31 0.36"}, "peaks_in_eV_(and_Mb)": {"r²SCAN, whole hole": "533.8 (1.21), 545.7 (0.33)", "r²SCAN, half a hole": "533.9 (1.22), 535.6 (1.20), 539.6 (0.78), 545.3 (0.37)", "LAK, whole hole": "533.8 (1.20), 545.7 (0.33)"}, "edge_eV": {"r²SCAN, whole hole": 531.66, "r²SCAN, half a hole": 531.49, "LAK, whole hole": 531.65}, "mean_energy_eV": {"r²SCAN, whole hole": 537.75, "r²SCAN, half a hole": 537.87, "LAK, whole hole": 537.72}}, {"O": "atom 110", "neighbours_(and_how_many_O_each_metal_has)": "Zn at 2.01 Å (4 O), In at 2.16 Å (6 O), In at 2.17 Å (7 O), In at 2.44 Å (6 O)", "initial-state_shift_in_r²SCAN_eV": -0.26, "cross-section_in_Mb_at_every_0.5_eV_from_528_eV": {"r²SCAN, whole hole": "0.00 0.00 0.00 0.00 0.02 0.06 0.14 0.30 0.55 0.87 1.12 1.10 0.86 0.61 0.47 0.44 0.47 0.49 0.53 0.63 0.69 0.71 0.74 0.76 0.69 0.59 0.49 0.39 0.37 0.38 0.40 0.43 0.43 0.45 0.47 0.44 0.41 0.37 0.32 0.28 0.28"}, "peaks_in_eV_(and_Mb)": {"r²SCAN, whole hole": "533.2 (1.15), 539.4 (0.77), 544.9 (0.47)", "r²SCAN, half a hole": "533.2 (1.21), 539.2 (0.89), 544.6 (0.56)", "LAK, whole hole": "533.2 (1.15), 539.5 (0.73), 544.9 (0.46)"}, "edge_eV": {"r²SCAN, whole hole": 531.37, "r²SCAN, half a hole": 531.2, "LAK, whole hole": 531.35}, "mean_energy_eV": {"r²SCAN, whole hole": 538.44, "r²SCAN, half a hole": 538.54, "LAK, whole hole": 538.43}}], "mean_spectrum_of_those_atoms": {"cross-section_in_Mb_at_every_0.5_eV_from_528_eV": {"r²SCAN, whole hole": "0.00 0.00 0.00 0.00 0.01 0.02 0.07 0.16 0.30 0.50 0.74 0.89 0.94 0.86 0.76 0.71 0.74 0.74 0.78 0.84 0.86 0.84 0.77 0.70 0.65 0.57 0.48 0.41 0.36 0.34 0.33 0.32 0.31 0.31 0.30 0.29 0.28 0.27 0.27 0.28 0.29", "r²SCAN, half a hole": "0.00 0.00 0.00 0.01 0.02 0.05 0.11 0.20 0.33 0.51 0.70 0.84 0.91 0.89 0.82 0.80 0.80 0.81 0.88 0.99 1.06 1.04 0.99 0.95 0.87 0.75 0.64 0.55 0.50 0.46 0.42 0.40 0.39 0.38 0.36 0.34 0.32 0.31 0.31 0.32 0.33", "LAK, whole hole": "0.00 0.00 0.00 0.00 0.01 0.03 0.08 0.17 0.31 0.50 0.73 0.88 0.91 0.84 0.75 0.71 0.71 0.71 0.74 0.80 0.83 0.81 0.74 0.67 0.62 0.56 0.47 0.40 0.36 0.34 0.33 0.31 0.31 0.31 0.30 0.28 0.28 0.26 0.26 0.27 0.29"}, "peaks_in_eV_(and_Mb)": {"r²SCAN, whole hole": "533.9 (0.94), 538.0 (0.86)", "r²SCAN, half a hole": "534.1 (0.91), 538.1 (1.06)", "LAK, whole hole": "533.9 (0.92), 538.0 (0.83)"}, "edge_eV": {"r²SCAN, whole hole": 531.84, "r²SCAN, half a hole": 531.72, "LAK, whole hole": 531.82}, "mean_energy_eV": {"r²SCAN, whole hole": 538.28, "r²SCAN, half a hole": 538.53, "LAK, whole hole": 538.26}}, "run_times": ["r²SCAN ground state, with core levels and field gradients, in VASP (174 atoms): 749 s on 16 vCPUs (AMD EPYC).", "r²SCAN single point with a core hole, and its absorption at that density, in VASP, 8 runs (174 atoms): 1,451 to 2,779 s each on 16 vCPUs (AMD EPYC, Intel Xeon).", "r²SCAN single point with half a core hole, and its absorption at that density, in VASP, 8 runs (174 atoms): 1,392 to 3,267 s each on 16 vCPUs (AMD EPYC, Intel Xeon).", "LAK single point with a core hole, and its absorption at that density, in VASP, 8 runs (174 atoms): 1,962 to 2,830 s each on 16 vCPUs (AMD EPYC, Intel Xeon).", "LAK ground state, with core levels and field gradients, in VASP (174 atoms): 736 s on 16 vCPUs (Intel Xeon)."]}